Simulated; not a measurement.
{"formula": "AgCl", "space_group": "Fm-3m", "property": "the band gap in LAK, TASK, mTASK or HLE17, semilocal stand-ins for a hybrid", "method": {"name": "a meta-GGA made for gaps, starting from the crystal as relaxed in r²SCAN", "program": "VASP 6.6.1", "settings": {"functional": "TASK"}, "run_in": "TASK", "in_general": "Each meta-GGA is self-consistent on the ground state's structure and magnetic order, without spin–orbit coupling. In our tests against measured gaps, mean errors for s–p semiconductors and wide-gap insulators were: TASK +0.1 and −0.5 eV, mTASK +0.4 and +0.5, LAK −0.2 and −2.4, HLE17 −0.3 and −1.7, and r²SCAN −0.6 and −2.5. All were low for oxides with empty d shells, and TASK averaged −0.7 in oxides and fluorides. VASP gives the levels, and our own scripts find the band edges. Any check in GPAW calls Libxc through a wrapper of our own for LAK and HLE17, and makes some of its PAW files afresh."}, "structure": {"cell": {"a": 5.545}, "sites": [["Ag", "4a", 0, 0, 0], ["Cl", "4b", 0.5, 0.5, 0.5]], "relaxed_in": "r²SCAN", "starting_structure": "a measured one from the Crystallography Open Database"}, "values": {"band_gap_in_TASK_in_eV": 2.58, "excess_of_the_least_direct_gap_over_the_band_gap_in_TASK_in_eV": 2.09}, "notes_on_the_results": {"notes": ["Band gap in TASK, by VASP, on the structure that r²SCAN gave: 2.58 eV, indirect, from L to Γ. The least direct gap is 4.67 eV, at a point near k = (0.14, 0.06, 0). Here k is in the reciprocal axes of the conventional cell.", "Band gap in r²SCAN itself, by our DFT code in the ground state: 1.48 eV, indirect, from L to Γ."]}, "run_times": {"this_calculation": ["VASP, TASK ground state and band-edge search (2 atoms, 6×6×6 k-mesh): 41 s on 16 vCPUs (AMD EPYC)."]}}